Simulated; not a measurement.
{"formula": "ScCo2", "space_group": "P6_3/mmc", "property": "magnetic moments under pressure", "method": {"name": "r²SCAN, from cells of slightly less and more volume with the shape and atoms relaxed, at 0 K", "program": "dft", "known_error": "In our tests of r²SCAN on three strongly magnetic metals, the net moment's fall with pressure was within 12% of the measured one in two of them, but three times too small in YFe₂, and in 29 crystals whose d ln m/d ln V was 1 or more, another meta-GGA found no magnetic order in half, and typically differed by a factor of two in the rest."}, "notes": ["The remaining notes are on the crystal's structure and ground state.", "r²SCAN can give a metal moments that are too large, or that the real one lacks, and can choose the wrong order."], "structure": {"cell": {"a": 4.847, "c": 8.111}, "sites": [["Sc", "4f", "1/3", "2/3", 0.0634], ["Co", "2a", 0, 0, 0], ["Co", "6h", 0.8326, 0.6652, 0.25]], "relaxed_in": "r²SCAN", "starting_structure": "a calculated one from the Open Quantum Materials Database"}, "values": {"log_moment_slope_with_log_volume": 1.06, "hydrostatic_bulk_modulus_GPa": 136}, "ground_state": {"method": "r²SCAN", "program": "dft", "energy_above_hull_meV_per_atom": 0, "magnetic_order": "ferromagnetic"}, "notes_on_the_results": {"notes": ["With 2% less and more volume (steps of 0.02 in ln V), and the shape and atoms relaxed, in the same magnetic order, the pressure changes by +2.83 and −2.61 GPa, which is a bulk modulus of 136 GPa. Each 1% of volume changes a by 0.31% and c by 0.38%.", "The integral of the spin density's size, which is 1.44 μB per atom, changes by −2.19% when squeezed and by +2.06% when stretched, so d ln m/d ln V is 1.06. The net moment changes by −0.054 and +0.051 μB per formula unit."]}, "run_times": {"this_property": ["r²SCAN relaxation in a fixed cell, 5 runs (12 atoms, 600 k-points, spin-polarised): from 18 s (1 step) to 37 s (3 steps) on 16 vCPUs (Intel Xeon), summing to 2.2 min."]}}